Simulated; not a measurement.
{"formula": "Zr2Ir3Ge", "space_group": "R-3m", "property": "plasma frequency and Fermi velocity", "method": {"name": "r²SCAN", "program": "The DFT code and BoltzTraP2 26.3.1", "known_error": "In our tests on 28 metals, its plasma frequencies missed the measured ones by 13% in the median and were mostly too high, most of all in the magnets Fe and FeSn, at 1.7 and 2.6 times the measured."}, "notes": ["BoltzTraP2 interpolated the bands from 1652 irreducible k-points. The sums over the Fermi surface are at 300 K, without spin–orbit coupling. The plasma frequency is Drude's, unscreened. All electrons are taken to have one mean free path λ, which isn't calculated. Correlations that make electrons heavier are left out."], "structure": {"cell": {"a": 5.372, "c": 11.939}, "sites": [["Zr", "6c", 0, 0, 0.3739], ["Ir", "9d", 0.5, 0, 0.5], ["Ge", "3a", 0, 0, 0]], "relaxed_in": "r²SCAN", "starting_structure": "a calculated one from the Alexandria database"}, "values": {"plasma_frequency_eV": 4.45, "rms_fermi_velocity_1e5_m_per_s": 5.25, "resistivity_times_mean_free_path_1e-16_ohm_m2": 13.6, "lowest_plasma_frequency_eV": 3.77, "highest_plasma_frequency_eV": 5.57, "resistivity_times_mean_free_path_along_best_axis_1e-16_ohm_m2": 9.71, "resistivity_times_mean_free_path_along_worst_axis_1e-16_ohm_m2": 17.1}, "ground_state": {"method": "r²SCAN", "program": "dft", "energy_above_hull_meV_per_atom": 92, "magnetic_order": "none"}, "notes_on_the_results": {"notes": ["The plasma frequency is 3.77 eV in the ab plane and 5.57 along c, with a root mean square of 4.45. On their own k-mesh, these sums have 0.46 states per eV and atom at the Fermi level.", "The resistivity times λ is 17.1 × 10⁻¹⁶ Ω m² in the ab plane and 9.71 along c, with a harmonic mean of 13.6."]}, "run_times": {"this_property": ["r²SCAN single point with band energies, 5 runs (6 atoms, 8×8×8 k-mesh): from 14 s (bands at 85 k-points) to 45 s (bands at 320 k-points) on 4 vCPUs, summing to 2.4 min.", "r²SCAN single point with band energies, 2 runs (6 atoms, 8×8×8 k-mesh): 13 s (bands at 580 k-points) and 17 s (bands at 1,652 k-points) on 16 vCPUs (Intel Xeon).", "BoltzTraP2, band interpolation and Boltzmann transport, 4 runs (6 atoms, 5 bands): from 5 s (85 irreducible k-points) to 24 s (1,652 irreducible k-points) on 4 vCPUs (AMD EPYC), summing to 40 s.", "Together these used 20 vCPU-minutes."]}}